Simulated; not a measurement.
{"formula": "ScP3O9", "space_group": "Cc", "property": "surface energy and band edges", "of": {"face": "(1 1 0)", "terminations": ["O, with 2 O at 0.12 Å beneath it as cut", "O, with O at 0.46 Å and P at 0.69 Å beneath it as cut"]}, "method": {"name": "r²SCAN on a slab", "program": "dft"}, "notes": ["The cut breaks 4.9 Sc–O (2.07 to 2.11 Å) and 3.2 P–O (1.58 to 1.59 Å) bonds per nm², for the two new faces together.", "The slab's two sides differ, so its energy and stress are their means, and any pair of numbers is in the order of the terminations.", "The slab is bare and stoichiometric. A learned potential (PET-OMat) chose its cut.", "The remaining notes are on the crystal's structure and ground state.", "The gap in r²SCAN is typically 20 to 30% too narrow, by our tests."], "caution": "Some of these results are doubtful; see the notes after them.", "structure": {"cell": {"a": 13.619, "b": 6.569, "c": 9.718, "beta": 127.13}, "sites": [["Sc", "4a", 0, 0.2358, 0], ["P", "4a", 0.1439, 0.1044, 0.829], ["P", "4a", 0.2417, 0.4329, 0.7285], ["P", "4a", 0.3543, 0.0851, 0.6691], ["O", "4a", 0.0397, 0.1228, 0.8393], ["O", "4a", 0.1285, 0.0444, 0.2018], ["O", "4a", 0.1536, 0.4182, 0.0952], ["O", "4a", 0.1709, 0.323, 0.7908], ["O", "4a", 0.2599, 0.2615, 0.6295], ["O", "4a", 0.2692, 0.067, 0.0145], ["O", "4a", 0.3621, 0.4905, 0.3824], ["O", "4a", 0.3974, 0.0217, 0.3318], ["O", "4a", 0.4488, 0.1678, 0.653]], "relaxed_in": "r²SCAN", "starting_structure": "a calculated one from the Materials Cloud three-dimensional crystals database, as copied in the data set Massive Atomic Diversity", "slab": {"atoms": 78, "thickness_A": 16.9, "surface_cell": {"a": 7.56, "b": 8.47, "gamma": 105.6}}}, "values": {"mean_surface_energy_J_per_m2": null, "ionisation_energy_eV": null, "electron_affinity_eV": null}, "ground_state": {"method": "r²SCAN", "program": "dft", "energy_above_hull_meV_per_atom": 8, "magnetic_order": "none"}, "notes_on_the_results": {"notes": ["As cut, the slab has an electric field inside, from a polar cut or from charge that passes between its sides, and it wasn't relaxed. Another termination of this face needn't have one. Such a field tilts a slab's levels, and makes its energy depend on its thickness. So its figures are unreliable, and none is given as a value.", "The remaining notes are on the crystal's structure and ground state.", "The crystal lies 8 meV per atom above another structure of this formula, one from the Materials Project in space group I-43d."], "on_the_method": {"known_error": "None applies, since it gives no value."}}, "run_times": {"this_property": ["The learned potential PET-OMat, first guess at the structure, which DFT may not use (26 atoms): 10 s on 4 vCPUs (AMD EPYC).", "The learned potential PET-OMat, screening and relaxations of candidate slabs, 7 runs: from 2.6 min (at most 128 atoms, 1 face) to 16 min (at most 128 atoms, 12 faces) on 16 vCPUs, summing to 39 min.", "r²SCAN single point, 18 runs: from 22 s (78 atoms, 9 k-points, cell with vacuum) to 12 min (130 atoms, 36 k-points, cell with vacuum) on 16 vCPUs, summing to 65 min.", "r²SCAN single point, 6 runs (26 atoms): from 22 s to 59 s (both of those: 42 k-points) on 4 vCPUs, summing to 3.5 min.", "r²SCAN single point with band energies, 2 runs (26 atoms, bands at 1 k-point): 14 s (18 k-points) and 19 s (30 k-points) on 4 vCPUs (Intel Xeon).", "HSE06 single point with band energies (26 atoms, 18 k-points, bands at 2 k-points): 23 s on 16 vCPUs (AMD EPYC).", "Together these used 28 vCPU-hours.", "These runs were for 6 cuts of its faces together."]}}